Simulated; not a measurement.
{"about": "The threshold displacement energy is the least kinetic energy that one atom of a crystal has to be given for a defect to be left behind. It decides which ions and electrons damage the crystal in plasma etching, ion implantation and electron microscopy, and it depends strongly on the direction of the kick. This record gathers one atom's thresholds in all the directions that were calculated, each of which has a record of its own. Simulators of implantation and radiation damage take the mean over directions. The damage may be among any of the crystal's elements, and not only the struck one.", "case": "O, bonded to 3 In and 1 Zn, in InGaZnO4 (layered, Ga/Zn-ordered structure)", "method": "Born–Oppenheimer molecular dynamics in r²SCAN, in VASP (plane waves to 400 eV, the PAW files In_d_GW, Ga_d_GW, Zn_GW, O_GW_new, the Γ point alone, no spin, and Gaussian smearing of 0.1 eV), in a cell of 182 atoms at the lattice constants of r²SCAN. One atom of the relaxed crystal is given the kick, and our own velocity Verlet integrator moves the atoms on VASP's forces. Friction on the half of the atoms that lie farthest from the kick stands in for the rest of the crystal. A trajectory ends once every atom is back on a site of its own element, though not necessarily its first one, or once the damage has stopped changing. What is left is then relaxed, and counts as damage if an atom is still out of place and the cell lies over 0.5 eV above the perfect one. The kick is raised in strides of 20%, or more while no atom gets far, and the first stride that leaves damage is halved. Where an atom first went over 1.8 bonds and came back, at under two thirds of the threshold, the kicks 9.5% on either side are tried too. This ordered crystal stands in for the films in chips, which are mostly amorphous.", "limits": "The nuclei are classical and start at rest, with no thermal or zero-point motion, which would blur the threshold. The electrons stay in their lowest state without spin, so excited states and doping play no part. The cell as a whole is neutral, though a vacancy and an interstitial in it can take opposite charges. Damage counts as lasting if it's still there at the end, however small the barrier to its healing, so much of it may not survive at room temperature. A stronger kick doesn't always leave more damage, and a narrow window of damage can be missed between the kicks that were tried, or below them.", "tests_of_the_method": "The cell's size, the friction and the rules for ending a trajectory were tested without DFT, on 180 thresholds in eight classical models of Si, diamond, SiC, GaN, CdTe, quartz and MgO, against longer runs in cells of about 4,000 atoms with no friction, and with the damage relaxed in both. Of the thresholds for any damage, 60% were the same and 86% within 20%, but 8% differed by over a factor of 1.5, and those for a vacancy and an interstitial did about as well. In the same models a search in steps of 9.5% found a lower window of damage in a tenth of the cases, a median 30% lower. The PAW files' errors at short range are from two free atoms' energy in r²SCAN, in VASP at 400 eV, less that with all electrons, in PySCF. Of 24 relaxed vacancy–interstitial pairs that were drawn at random (in Al2O3, AlN, GaAs, Ge, MgO, Si3N4, SiC, SiGe, SiO2), and run for 0.5 ps at about 250 K, 24 lasted. ", "lab_check": "In oxides this method missed its check against measurements. It sets r²SCAN's least threshold for a vacancy and an interstitial, over 10 to 16 directions, against one study's least threshold for each atom, as measured by irradiation with electrons: Al in Al2O3, 16.4 against 18 eV (−9%, Radiation Effects 74, 181 (1983)); O in Al2O3, 21.6 against 76 eV (−72%, Radiation Effects 74, 181 (1983)); O in MgO, 19.7 against 49 eV (−60%, J. Chem. Phys. 90, 807 (1989)). Other measurements for O in Al2O3 run from 40 to 90 eV. The median error is 60%, against a pass mark of 25%. Of the 3 pairs whose measured values differ by a factor of 1.5 or more, 3 are in the right order, against a mark of 80%, and the error in their log ratios is 81% of those ratios' size, against a mark of 50%. That is 3 of the 6 atoms that were planned, and the rest were left out for their cost and their little use in chips. Our damage may be among any element and has to last only a picosecond or less, whereas a measurement is put down to one element, and sees only defects that last far longer. The cause of the miss isn't known. These lowest pairs were each run for 0.5 ps at about 280 K and at 890 K. That of O in Al2O3 healed in one of its two runs, but the next lowest, at 23.7 eV, lasted, as did the other two.", "crystal_in_r²SCAN": {"name": "InGaZnO4 (layered, Ga/Zn-ordered structure)", "axes_in_which_directions_are_indexed_Å": {"a": [5.763, 0.0, 0.001], "b": [0.0, 3.3, 0.0], "c": [0.002, 0.0, 8.599]}, "volume_per_atom_Å³": 11.68, "masses_Da": {"In": 114.82, "Ga": 69.72, "Zn": 65.38, "O": 16.0}, "shortest_distance_between_the_supercell's_images_Å": 13.2, "the_struck_atom's_bonds_Å": {"Zn": [1.99], "In": [2.15, 2.17, 2.17]}, "the_struck_atom's_Bader_charge": -1.28, "mean_Bader_charges": {"In": 1.94, "Ga": 1.92, "Zn": 1.32, "O": -1.29}}, "threshold_in_r²SCAN_for_any_lasting_damage": {"least_found": {"eV": 13.7, "direction": "about 3° off [1 0 0], 60° from pointing at a bonded neighbour"}, "mean_over_random_directions": {"eV": 18.2, "standard_error_eV": 1.3, "standard_error_as_percent": 7, "directions": 6}}, "threshold_in_r²SCAN_for_a_vacancy_and_an_interstitial": {"least_found": {"eV": 13.7, "direction": "about 3° off [1 0 0], 60° from pointing at a bonded neighbour"}, "mean_over_random_directions": {"eV": 21.7, "standard_error_eV": 3.4, "standard_error_as_percent": 16, "directions": 6}}, "by_direction_in_r²SCAN": [{"direction": "about 3° off [1 0 0], 60° from pointing at a bonded neighbour", "unit_vector": [0.999, 0.034, 0.04], "for_any_lasting_damage_eV": 13.7, "for_a_vacancy_and_an_interstitial_eV": 13.7, "doubts": ["Some of these results are doubtful; see the notes after them."], "notes_on_the_results": {"doubts": ["On four k-points, r²SCAN's highest potential energy after the kick of 14.3 eV moves by +1.2 eV (10%), so the thresholds may depend on the k-points and the cell's size. "]}}, {"direction": "about 3° off [0 1 0], 43° from pointing at a bonded neighbour", "unit_vector": [-0.014, 0.999, -0.05], "for_any_lasting_damage_eV": 13.7, "for_a_vacancy_and_an_interstitial_eV": 13.7, "doubts": ["Some of these results are doubtful; see the notes after them."], "notes_on_the_results": {"doubts": ["At 14.3 eV the total energy drifted by -0.9 eV, or 7% of the kick.", "On four k-points, r²SCAN's highest potential energy after the kick of 14.3 eV moves by +1.0 eV (9%), so the thresholds may depend on the k-points and the cell's size. "]}}, {"direction": "about 3° off [0 0 1], 60° from pointing at a bonded neighbour", "unit_vector": [0.05, -0.015, 0.999], "for_any_lasting_damage_eV": 18.0, "for_a_vacancy_and_an_interstitial_eV": 18.0, "note": "In this direction the damage was watched three times as long as in others, since that of one kick had healed, or seemed to change, after the usual time."}, {"direction": "about 3° off [−1 0 0], 30° from pointing at a bonded neighbour", "unit_vector": [-0.999, 0.036, -0.038], "for_any_lasting_damage_eV": 13.7, "for_a_vacancy_and_an_interstitial_eV": 16.4, "note": "A crystal in which two O atoms have bonded doesn't count as healed, even while both are near their own sites.", "doubts": ["Some of these results are doubtful; see the notes after them."], "notes_on_the_results": {"doubts": ["At 14.3 eV the total energy drifted by -1.0 eV, or 7% of the kick.", "At 15.7 eV the total energy drifted by -0.6 eV, or 4% of the kick.", "At 17.2 eV the damage is inferred and wasn't seen, since its chain of replacements ran right across the periodic cell into the image of its own vacancy.", "At 17.2 eV the total energy drifted by -1.0 eV, or 6% of the kick.", "On four k-points, r²SCAN's highest potential energy after the kick of 14.3 eV moves by +1.2 eV (11%), so the thresholds may depend on the k-points and the cell's size. ", "The damage at 14.3 eV lies in a narrow window, since the next stronger kick that was tried, 15.7 eV, left none."]}}, {"direction": "about 3° off the line of one of its bonds, towards that neighbour, 3° from pointing at a bonded neighbour", "unit_vector": [0.034, 0.051, -0.998], "for_any_lasting_damage_eV": 41.0, "for_a_vacancy_and_an_interstitial_eV": 41.0, "doubts": ["Some of these results are doubtful; see the notes after them."], "notes_on_the_results": {"doubts": ["At 39.1 eV a O–Zn distance fell to 1.06 Å, where these PAW files put two free atoms' energy 1.2 eV (3% of the kick) over that with all electrons.", "At 42.8 eV a O–Zn distance fell to 1.03 Å, where these PAW files put two free atoms' energy 1.3 eV (3% of the kick) over that with all electrons.", "At 42.8 eV the total energy drifted by -2.8 eV, or 7% of the kick.", "At 42.8 eV an atom ends 0.90 bonds from its own site, close to where that site would count as empty or not, so the threshold for a vacancy may rest on our choice of that limit."]}}, {"direction": "random direction 1, along [−0.74 1 −0.52], 51° from pointing at a bonded neighbour", "unit_vector": [-0.607, 0.47, -0.641], "for_any_lasting_damage_eV": 16.4, "for_a_vacancy_and_an_interstitial_eV": 16.4, "doubts": ["Some of these results are doubtful; see the notes after them."], "notes_on_the_results": {"doubts": ["At 17.2 eV the total energy drifted by -1.0 eV, or 6% of the kick.", "On four k-points, r²SCAN's highest potential energy after the kick of 17.2 eV moves by +1.1 eV (9%), so the thresholds may depend on the k-points and the cell's size. "]}}, {"direction": "random direction 2, along [0.13 1 0.12], 20° from pointing at a bonded neighbour", "unit_vector": [0.212, 0.935, 0.284], "for_any_lasting_damage_eV": 16.4, "for_a_vacancy_and_an_interstitial_eV": 37.4, "doubts": ["Some of these results are doubtful; see the notes after them."], "notes_on_the_results": {"doubts": ["At 17.2 eV the total energy drifted by -0.8 eV, or 4% of the kick.", "At 35.7 eV the total energy drifted by -1.2 eV, or 3% of the kick.", "At 39.1 eV the total energy drifted by -2.9 eV, or 8% of the kick.", "At 17.2 eV an atom ends 0.69 bonds from its own site, close to where that site would count as empty or not, so the threshold for a vacancy may rest on our choice of that limit.", "On four k-points, r²SCAN's highest potential energy after the kick of 17.2 eV moves by +1.2 eV (9%), so the thresholds may depend on the k-points and the cell's size. ", "The damage at 17.2 eV lies in a narrow window, since the next stronger kick that was tried, 20.6 eV, left none."]}}, {"direction": "random direction 3, along [0.04 1 0.49], 31° from pointing at a bonded neighbour", "unit_vector": [0.042, 0.617, 0.786], "for_any_lasting_damage_eV": 19.7, "for_a_vacancy_and_an_interstitial_eV": 19.7, "doubts": ["Some of these results are doubtful; see the notes after them."], "notes_on_the_results": {"doubts": ["At 18.8 eV the total energy drifted by -0.6 eV, or 3% of the kick.", "At 20.6 eV the total energy drifted by -1.1 eV, or 5% of the kick."]}}, {"direction": "random direction 4, along [0.54 −0.85 1], 38° from pointing at a bonded neighbour", "unit_vector": [0.327, -0.292, 0.899], "for_any_lasting_damage_eV": 18.0, "for_a_vacancy_and_an_interstitial_eV": 18.0, "doubts": ["Some of these results are doubtful; see the notes after them."], "notes_on_the_results": {"doubts": ["At 18.8 eV the total energy drifted by -1.1 eV, or 6% of the kick."]}}, {"direction": "random direction 5, along [0.24 1 −0.3], 54° from pointing at a bonded neighbour", "unit_vector": [0.314, 0.746, -0.588], "for_any_lasting_damage_eV": 23.7, "for_a_vacancy_and_an_interstitial_eV": 23.7, "note": "A crystal in which two O atoms have bonded doesn't count as healed, even while both are near their own sites.", "doubts": ["Some of these results are doubtful; see the notes after them."], "notes_on_the_results": {"doubts": ["At 22.6 eV the total energy drifted by -1.1 eV, or 5% of the kick.", "At 24.8 eV the total energy drifted by -1.3 eV, or 5% of the kick.", "On four k-points, r²SCAN's highest potential energy after the kick of 24.8 eV moves by +1.1 eV (6%), so the thresholds may depend on the k-points and the cell's size. "]}}, {"direction": "random direction 6, along [−0.12 −1 0.98], 48° from pointing at a bonded neighbour", "unit_vector": [-0.079, -0.365, 0.928], "for_any_lasting_damage_eV": 15.0, "for_a_vacancy_and_an_interstitial_eV": 15.0, "doubts": ["Some of these results are doubtful; see the notes after them."], "notes_on_the_results": {"doubts": ["At 15.7 eV the total energy drifted by -0.8 eV, or 5% of the kick."]}}], "structures": {"about": "Lengths are in Å, positions are Cartesian, and atoms are counted from 0.", "primitive_cell": {"symbols": ["In", "In", "Ga", "Ga", "Zn", "Zn", "O", "O", "O", "O", "O", "O", "O", "O"], "cell": [[5.7629, 0.0, 0.0012], [0.0, 3.3002, 0.0], [-2.0026, 0.0, 8.5986]], "positions": [[1.8802, 1.6501, 4.2999], [4.7616, 0.0, 4.3005], [-0.0501, 1.6501, 7.3654], [3.8104, 1.6501, 1.2344], [2.8194, 0.0, 7.2937], [0.9409, 0.0, 1.3061], [1.958, 1.6501, 0.9223], [1.8024, 1.6501, 7.6775], [3.8109, 1.6501, 3.1772], [-0.0506, 1.6501, 5.4226], [4.7297, 0.0, 1.0303], [-0.9694, 0.0, 7.5695], [0.902, 0.0, 3.2909], [2.8583, 0.0, 5.3089]]}, "struck_atom_of_the_primitive_cell": 12, "supercell_in_primitive_vectors": [[-2, -1, -1], [1, -2, -1], [1, -3, 1]], "struck_atom_of_the_supercell": {"number": 12, "starts_at": [-2.859, -9.9, -5.305]}}, "run_times": ["a leg of a r²SCAN trajectory in VASP, 241 runs (182 atoms): 725 to 8,388 s each on 32 vCPUs (AMD EPYC, Intel Xeon).", "r²SCAN relaxation after a trajectory, in VASP, 17 runs (182 atoms): 1,222 to 5,507 s each on 32 vCPUs (AMD EPYC, Intel Xeon)."]}